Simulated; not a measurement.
{"material": "amorphous In₅₉Al₃₂Zn₉ oxide", "nominal_atomic_percent": {"Al": 13.03, "In": 24.03, "O": 59.27, "Zn": 3.67}, "how_its_cells_were_made": "The learned potential PET-MAD-S 1.6 cooled 6 melts of about 100 atoms (starting temperature 3300 to 3800 K) at 72 to 83 K/ps, with its pressure corrected to DFT's, to 45% of their starting temperature, and then to 300 K in a few ps. VASP, in r²SCAN+rVV10 without spin, then relaxed each glass's atoms and volume at 0 K. Springs kept the hot anions from pairing. So fast a quench leaves more disorder than a real glass has, and the composition may really crystallise or unmix.", "cell": "Number 1 of 6. One cell's values scatter about the glass's.", "atoms_in_the_cell": {"Al": 13, "In": 25, "O": 61, "Zn": 4}, "structure": {"method": "A learned potential's quench, last relaxed in r²SCAN+rVV10 by our DFT code.", "cubic_cell_side_angstrom": 10.915, "positions_angstrom": {"Al": [[6.88, 6.05, 8.85], [5.38, 4.37, 6.95], [2.56, 5.06, 6.1], [9.12, 4.93, 3.43], [4.82, 4.59, 4.1], [0.46, 4.05, 7.8], [10.22, 9.65, 3.06], [8.95, 3.62, 5.96], [10.57, 1.2, 7.58], [7.34, 6.28, 5.48], [2.76, 8.18, 5.93], [0.24, 1.83, 2.22], [3.79, 5.18, 1.13]], "In": [[3.48, 6.63, 8.8], [3.01, 2.27, 3.83], [10.55, 7.34, 8.73], [4.95, 0.54, 9.65], [8.88, 9.52, 5.78], [6.19, 1.14, 6.69], [4.02, 7.66, 2.84], [2.52, 10.45, 1.19], [8.92, 7.4, 0.39], [1.72, 7.41, 0.37], [5.9, 8.57, 7.7], [1.35, 4.68, 2.9], [10.04, 4.5, 10.82], [8.03, 1.54, 3.6], [7.47, 8.48, 3.02], [4.61, 10.57, 4.1], [1.0, 10.68, 5.15], [2.0, 2.89, 10.76], [7.86, 1.87, 0.56], [6.87, 5.2, 1.73], [10.38, 10.61, 10.89], [8.0, 10.39, 9.15], [2.46, 9.93, 8.34], [10.69, 6.82, 5.6], [3.05, 1.95, 7.31]], "O": [[4.94, 2.92, 3.68], [0.29, 5.74, 7.53], [8.5, 3.31, 10.18], [9.07, 3.29, 4.23], [8.28, 10.79, 0.29], [1.37, 0.89, 7.85], [9.8, 0.62, 9.03], [6.34, 0.64, 4.69], [7.52, 8.02, 5.03], [3.86, 5.27, 7.28], [1.8, 3.63, 6.75], [5.83, 5.16, 5.43], [3.72, 0.68, 2.45], [8.42, 6.16, 9.64], [2.93, 0.75, 5.24], [0.43, 3.59, 1.31], [5.54, 9.13, 2.89], [4.79, 2.77, 6.58], [4.33, 0.15, 7.63], [3.65, 8.45, 0.92], [6.04, 9.58, 9.64], [7.3, 10.04, 7.13], [6.24, 4.4, 8.51], [10.75, 8.8, 4.52], [5.38, 4.8, 0.38], [10.7, 5.62, 3.86], [1.8, 7.98, 9.16], [2.91, 5.67, 10.54], [7.52, 2.86, 6.58], [3.37, 8.82, 4.42], [7.61, 5.84, 3.65], [10.13, 2.95, 7.17], [1.97, 6.66, 5.67], [9.35, 8.5, 2.07], [7.07, 2.93, 2.21], [10.11, 0.35, 6.11], [6.92, 7.37, 1.17], [0.82, 9.26, 0.97], [3.07, 4.54, 4.49], [3.92, 8.17, 7.28], [3.13, 10.63, 10.15], [9.5, 8.87, 9.83], [9.78, 8.07, 6.98], [1.05, 1.12, 0.69], [8.65, 10.37, 3.75], [1.05, 2.66, 3.59], [5.7, 1.83, 0.16], [9.46, 1.56, 1.98], [1.63, 9.32, 6.57], [3.19, 3.54, 1.54], [10.82, 6.5, 10.74], [0.58, 3.66, 9.47], [6.85, 6.75, 7.22], [5.48, 7.03, 9.41], [3.57, 2.54, 9.38], [2.46, 6.26, 2.09], [4.87, 5.7, 2.71], [6.79, 1.28, 8.72], [0.51, 0.09, 3.09], [8.98, 5.19, 1.62], [8.86, 5.37, 5.9]], "Zn": [[5.51, 8.26, 0.09], [5.18, 3.47, 9.94], [5.09, 2.38, 1.86], [7.82, 2.95, 8.49]]}}, "density": {"method": "The volume that VASP's r²SCAN+rVV10 gave after the learned potential's quench.", "known_error": "It was 4% from the measured density (root mean square) in 45 oxide glasses and dense films.", "g_per_cm3": 5.69}, "thermal_conductivity": {"method": "Calculated by the harmonic theory of Allen and Feldman, in r²SCAN+rVV10 without spin, by our plane-wave PAW DFT code. That relaxed the cell's atoms again at its volume, to 0.003 eV/Å, and found its force constants by perturbation theory, at 500 eV and Γ. They were interpolated to 4×4×4 wavevectors, with the long-ranged forces of the Born charges. A mode's diffusivity sums its couplings to the others by the heat flux, and we gave that sum's delta function a Gaussian's standard deviation of 1.1 meV, which is four spacings of the lower half of the modes. The modes have Bose–Einstein statistics, and the structure is frozen at every temperature. Anharmonicity, the long free paths of sound waves, any electrons' heat and a film's interfaces are left out.", "known_error": "It usually reads low, and it failed its check on films. For about 55 bulk oxide glasses at room temperature, it gave a median 0.8 of the measured value, and 0.65 to 1.1 for eight in ten. About a quarter of those were measured as diffusivities, which we multiplied by our own heat capacities. For 19 oxide and nitride films the median was 0.8 too, but that range was 0.5 to 1.6, and it predicted the changes between one laboratory's films no better than assuming none. In–Zn and In–Ga–Zn oxides read 0.45 to 0.75, and no oxide of Hf or Zr could be checked. Other temperatures are nearly unchecked, and the cold values can be much lower still, as Si₃N₄'s was at 100 K.", "at_300_k_w_per_m_k": 0.778, "along_x_y_and_z_at_300_k_w_per_m_k": [0.826, 0.727, 0.781], "by_temperature_w_per_m_k": {"100 K": 0.421, "150 K": 0.564, "200 K": 0.663, "250 K": 0.731, "300 K": 0.778, "400 K": 0.836, "500 K": 0.869, "600 K": 0.888}}, "dielectric_response": {"method": "Perturbation theory in r²SCAN+rVV10 by our DFT code, on a shifted 2×2×2 mesh, with the ions' part from the harmonic modes at Γ. One soft mode can dominate that part in a cell.", "known_error": "These weren't themselves checked against measurements. In 356 oxide cells both constants were a median 2% above those of a method in VASP, whose static constant erred by about 25% against measured oxides. That one was 1.6 to 1.8 times too high for five of nine films with much La or Zr, and only 0.4 to 0.6 of the four highest measured constants, those of Nb₂O₅, SrTa₂O₆, LaLuO₃ and a bismuth borate.", "electronic_dielectric_constant": 3.86, "static_dielectric_constant": 14.0, "mean_born_charges_e": {"Al": 2.79, "In": 3.17, "O": -2.03, "Zn": 2.08}}, "run_times": ["r²SCAN+rVV10 relaxation, perturbation theory with a field and Allen–Feldman sums in our DFT code (103 atoms): 611 s on 16 vCPUs (AMD EPYC)."]}